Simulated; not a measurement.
{"formula": "Zr3Ta", "space_group": "Cmcm", "property": "relaxed structure and formation energy", "method": {"name": "r²SCAN", "program": "dft", "known_error": "On alloys and other crystals with few anions or none in our tests, it missed measured formation enthalpies by 0.05 eV per atom and volumes by 1.5% on average. Its competing phases and elements may have used any of our builds. Put on one zero, their energies agreed within 0.13 meV per atom in nine of ten, but about one magnetic run in fifty ended in another state."}, "notes": ["DFT took every step of the relaxation. No distortion of lower symmetry was looked for, except any that an order of spins or orbitals brings, so the crystal may be unstable against one.", "The values with spin–orbit coupling rest on a further run, with no atom moved. All the others leave it out.", "The hull is built from a list of measured and predicted phases of these elements, in the same method. Most of those were relaxed by a learned potential and then loosely by DFT, which in a few left the potential's cell as it was.", "In our tests the cohesive energies of 22 transition metals missed by 0.4 eV per atom on average, and a compound carries its elements' errors in proportion.", "The states at the Fermi level are averaged over about 0.1 eV.", "A label such as Zr1 counts that element's sites, in the structure's order.", "The formation energy is relative to ω-Zr (lower in r²SCAN than its usual form) and bcc Ta."], "caution": "Some of these results are doubtful; see the notes after them.", "structure": {"cell": {"a": 7.288, "b": 10.162, "c": 4.723}, "sites": [["Zr", "4c", 0, 0.155, 0.25], ["Zr", "8g", 0.2403, 0.3932, 0.25], ["Ta", "4c", 0, 0.6519, 0.25]], "relaxed_in": "r²SCAN", "before_relaxation": {"source": "a calculated one from the Alexandria database", "space_group": "Cmcm", "cell": {"a": 7.29, "b": 10.114, "c": 4.751}, "sites": [["Zr", "4c", 0, 0.1511, 0.25], ["Zr", "8g", 0.2395, 0.393, 0.25], ["Ta", "4c", 0, 0.6522, 0.25]]}}, "values": {"formation_energy_eV_per_atom": 0.123, "energy_above_hull_meV_per_atom": 126, "cohesive_energy_eV_per_atom": 6.13, "band_gap_eV": 0.0, "states_at_fermi_level_per_eV_per_atom": 0.83, "unenhanced_sommerfeld_coefficient_mJ_per_K2_per_mol_of_atoms": 1.95, "density_g_per_cm3": 8.63, "volume_Å3_per_atom": 21.86, "magnetic_order": "none", "formation_energy_with_spin_orbit_eV_per_atom": 0.123, "band_gap_with_spin_orbit_eV": 0.0, "states_at_fermi_level_with_spin_orbit_per_eV_per_atom": 0.85, "dimensions_of_bonding": 3, "is_polar": false, "nearest_neighbours_Å": {"Zr–Ta": 2.98, "Zr–Zr": 2.99}, "neighbours": {"Zr1": "8 Zr (2 at 2.99, 4 at 3.07 and 2 at 3.26 Å) and 4 Ta (2 at 3.07 and 2 at 3.64 Å)", "Zr2": "4 Ta (2 at 2.98, 1 at 3.10 and 1 at 3.16 Å) and 10 Zr at 2.99 to 3.78 Å", "Ta": "12 Zr (10 at 2.98 to 3.16 and 2 at 3.64 Å)"}, "shortest_distances_of_other_pairs_Å": {"Ta–Ta": 3.89}, "lowest_mixture_of_other_formulas": [{"formula": "Zr", "share_of_atoms": 0.75}, {"formula": "Ta", "space_group": "P-42_1m", "share_of_atoms": 0.25, "formation_energy_eV_per_atom": -0.01, "lies_below_the_elements_reference": true, "structure_is_from": "the Materials Project"}], "energy_above_that_mixture_meV_per_atom": 126}, "notes_on_the_results": {"notes": ["Started from a learned potential's guess instead, DFT relaxes the crystal into another form, which isn't clearly lower.", "Another structure of this formula, one from the Materials Project in space group P6_3/mmc, lies 45 meV per atom above the crystal.", "No lower state came from starting with parallel or opposed spins."]}, "run_times": {"relaxation_and_ground_state": ["The learned potential PET-MAD, first guess at the structure, which DFT may not use (8 atoms): 12 s on 4 vCPUs (AMD EPYC).", "r²SCAN single point, 25 runs (8 atoms): from 14 s (192 k-points, light settings) to 59 s (200 k-points, spin-polarised, light settings) on 4 vCPUs (Intel Xeon), summing to 13 min.", "r²SCAN single point, 4 runs (16 atoms, spin-polarised, light settings): from 13 s (96 k-points) to 23 s (100 k-points) on 16 vCPUs (Intel Xeon), summing to 71 s.", "r²SCAN relaxation, 2 runs (8 atoms, 200 k-points): 10 s (5 steps) and 14 s (7 steps) on 16 vCPUs (Intel Xeon).", "r²SCAN relaxation (8 atoms, 90 k-points, 5 steps): 24 s on 4 vCPUs (Intel Xeon).", "r²SCAN single point with band energies (8 atoms, 240 k-points, bands at 222 k-points): 12 s on 16 vCPUs (Intel Xeon).", "r²SCAN single point with density of states (8 atoms, 126 k-points, 1,008-point k-mesh for the density of states): 11 s on 16 vCPUs (Intel Xeon).", "r²SCAN+SOC single point with density of states (8 atoms, 126 k-points, 1,008-point k-mesh for the density of states): 53 s on 16 vCPUs (Intel Xeon).", "Together these used 1.7 vCPU-hours."]}}